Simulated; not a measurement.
{"formula": "Bi2S3", "space_group": "R-3m", "property": "orbital make-up of the electronic states", "method": {"name": "r²SCAN+rVV10, with Löwdin's projections of the states", "program": "our DFT code", "known_error": "In our tests on 61 crystals, our DFT code and VASP agreed within 0.05 eV on a centre and 1 point on a share nine times in ten, but another choice of orbitals often changes a share by 10 to 60% of itself, and typically moves a centre by 0.1 eV, or by 0.3 for an early metal's d and 0.7 for a metal's p."}, "notes": ["Our DFT code projects the states on free atoms' orbitals, made orthogonal by Löwdin's method, and our own script averages over energy, so counts and shares are approximate.", "A shell's centre is the mean energy of the middle 80% of its filled states, over all its element's atoms, and its marks are the means around their 10% and 90% points. Its count includes its share of the bonds, so a formally empty shell has one too.", "Energies are from the valence-band top, and states are counted down to −17 eV. A shell may have gaps between its marks, so its centre is a mean and needn't be a level. Weight in a distant band can pull a mark far out, and the centre too.", "The shares of the highest filled and the lowest empty state are means over any states that are degenerate with them. Those within 0.3 eV can differ, since a flatter band nearby can outweigh that state.", "The rest of the states lies in shells that aren't named, such as most elements' outer s, or in no orbital, as between the atoms.", "These states are calculated without spin–orbit coupling, which would split Bi 6p, and could mix or swap the make-up of the band edges.", "The remaining notes are on the crystal's structure and ground state.", "The ground state's two gaps alone don't show whether spin–orbit coupling has inverted the bands.", "Without spin–orbit coupling, the gap in r²SCAN+rVV10 of a compound of Pb, Bi or Po can be far wider than the real one, as it is in PbTe and Bi₂Te₃.", "With spin–orbit coupling a gap in r²SCAN+rVV10 is usually too narrow, unless the bands are inverted, so it needn't be nearer the real one than the gap without."], "structure": {"cell": {"a": 4.017, "c": 28.092}, "sites": [["Bi", "6c", 0, 0, 0.3997], ["S", "3a", 0, 0, 0], ["S", "6c", 0, 0, 0.216]], "relaxed_in": "r²SCAN+rVV10", "starting_structure": "a guess, made by putting other elements into another crystal's structure, and relaxing or resizing it with learned potentials"}, "values": {"filled_shells": {"Bi 6s": {"electrons_per_atom": 2.0, "centre_eV": -10.11, "lower_mark_eV": -13.7, "upper_mark_eV": -2.9}, "Bi 6p": {"electrons_per_atom": 2.2, "centre_eV": null, "lower_mark_eV": null, "upper_mark_eV": -2.0}, "S 3p": {"electrons_per_atom": 4.6, "centre_eV": -2.4, "lower_mark_eV": -5.1, "upper_mark_eV": -0.6}}, "shares_within_0.3_eV_of_the_valence_band_top_percent": {"S 3p": 82, "Bi 6s": 12, "Bi 6p": 3, "the rest": 3}, "shares_within_0.3_eV_of_the_conduction_band_bottom_percent": {"Bi 6p": 68, "S 3p": 8, "Bi 6s": 1, "the rest": 23}, "shares_of_the_highest_filled_state_percent": {"S 3p": 84, "Bi 6s": 12, "Bi 6p": 1, "the rest": 3}, "shares_of_the_lowest_empty_state_percent": {"Bi 6p": 73, "Bi 6s": 1, "the rest": 27}}, "ground_state": {"method": "r²SCAN+rVV10", "program": "our DFT code", "energy_above_hull_meV_per_atom": 33, "magnetic_order": "none"}, "notes_on_the_results": {"notes": ["Part of Bi 6p lies far down, among the s bands, which pull its lower mark down to −12.3 eV, and can pull its centre too, which comes out at −4.38 eV, so neither is given as a value.", "The remaining notes are on the crystal's structure and ground state.", "The crystal lies 33 meV per atom above another structure of this formula, a measured one (COD 9003474) in space group Pnma."]}, "run_times": {"this_property": ["Our DFT code, r²SCAN+rVV10 single point with density of states (5 atoms, 9×9×9 k-mesh, 16×16×16 k-mesh for the density of states): 12 s on 16 vCPUs (AMD EPYC)."]}}